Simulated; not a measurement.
{"formula": "AgGaS2", "space_group": "I-42d", "property": "spin–orbit splittings at the band edges", "method": {"name": "r²SCAN with spin–orbit coupling", "program": "dft", "known_error": "In our tests on 11 semiconductors with no atom heavier than tellurium, r²SCAN's split-off energies were typically 5% under the measured ones (in Carrier and Wei, arXiv:cond-mat/0403409), while its gaps are usually too narrow, and its spin splittings have had only one test against measurement (Sakano et al., arXiv:1205.3005)."}, "notes": ["The bands, and so the gap, were made self-consistent with spin–orbit coupling, with no atom moved.", "The remaining notes are on the crystal's structure and ground state.", "r²SCAN puts Cu's and Ag's filled d levels too high, so such a compound's gap is typically 0.6 to 1.1 eV too narrow, and can close."], "values": {"r²SCAN_gap_without_the_coupling_eV": 1.57, "r²SCAN_gap_with_the_coupling_eV": 1.56, "valence_top_at": "Γ", "conduction_bottom_at": "Γ", "valence_spin_splitting_meV": 2, "valence_spin_splitting_coefficient_α_eV_Å": 0.07, "conduction_spin_splitting_meV": 0, "conduction_spin_splitting_coefficient_α_eV_Å": "under 0.05"}, "measured": ["The measured band gap is 2.7 eV, at 77 K, by photoluminescence excitation, on a crystal, taken here to be of the form with space group I-42d (Tsuboi et al., Japanese Journal of Applied Physics, 1999).", "A measured gap includes the effects of vibrations and of spin–orbit coupling, which usually narrow it, and an optical one is lower again by the exciton's binding. Where the gap is indirect, a value that isn't said to be direct or indirect may be the lowest direct gap.", "Measured: band gap 2.67 eV (powder, UV-visible diffuse reflectance).", "Measured: band gap 2.58 eV.", "Measured: band gap 2.7 eV (chalcopyrite, 298 K)."], "structure": {"cell": {"a": 5.756, "c": 10.392}, "sites": [["Ag", "4a", 0, 0, 0], ["Ga", "4b", 0, 0, 0.5], ["S", "8d", 0.2893, 0.25, 0.125]], "relaxed_in": "r²SCAN", "starting_structure": "a calculated one from the Materials Project"}, "ground_state": {"method": "r²SCAN", "program": "dft", "energy_above_hull_meV_per_atom": 0, "magnetic_order": "none"}, "notes_on_the_results": {"notes": ["Without the coupling, the valence edge at Γ has three levels within 282 meV. With it, the second pair of levels there lies 273 meV lower than the first, and the third 297 meV lower. The closest fit to one threefold level has a split-off energy of 39 meV. That doesn't count as a value, since unrelated levels can fit so small an energy by chance.", "Without the coupling, the conduction edge isn't a threefold level that lies clear of the other bands, so it gets no split-off energy.", "Spins at the valence edge: the band's two branches lie 2.2 meV apart. The edge lies 0.016 Å⁻¹ from Γ, where time reversal makes them meet, and under 1 meV higher than the band there. Near Γ they part by 2αk, with a linear coefficient α of 0.07 eV Å across [0 0 1] and next to nothing along it. The spins turn the opposite way to k as k goes round the point, in Dresselhaus's pattern. Their component along any one axis makes up at most 50% of their squared length, with each direction of k weighted by its splitting squared.", "Spins at the conduction edge: the band's two branches lie within 1 meV of each other. Near Γ they have no splitting that is linear in k, or one with a coefficient under 0.05 eV Å.", "The remaining notes are on the crystal's structure and ground state.", "The crystal's relaxation began in space group Cc with 8 atoms in the primitive cell, and ended within 0.03 Å of the higher symmetry of space group I-42d."]}, "run_times": {"this_property": ["r²SCAN+SOC single point with band energies (8 atoms, 60 k-points, with a search for the band edges): 2.9 min on 16 vCPUs (Intel Xeon)."]}}